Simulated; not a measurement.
{"formula": "Sr2MgTeO6", "space_group": "C2/m", "property": "point defect", "of": {"defect": "Li on Sr's site"}, "method": {"name": "DD-RSH-CAM supercell at one k-point, with the atoms held where r²SCAN left them after a search in PBEsol, and corrected for its size", "program": "VASP 6.6.1, with our DFT code for the band gap and the permittivities, and pydefect 0.10.1 for the correction", "known_error": "Four deep acceptors' levels were 0.4 to 1.2 eV deeper than measured."}, "notes": ["Charges from +3 to −1 were calculated, in a supercell of 60 atoms whose images lie 9.7 Å apart. There, at one mean-value k-point, away from Γ, VASP relaxed 16 defect structures with PBEsol, and then, with r²SCAN, the best at each charge that the defect held. A relaxation stops, often at its first step in the second functional, once it is predicted to gain under 4 meV more in the first or 8 meV in the second, and that gain is counted. One that runs out of steps may have up to 50 meV left. The size correction (after Kumagai and Oba) uses a static permittivity of 12.9 to 15.8 by axis.", "Only the nearest neighbours are listed, so longer bonds may be left out.", "In our tests on nine oxides of Zn, Cd or main-group metals, DD-RSH-CAM's gap was always wider than the measured one, by 0.7 eV on average. So this gap may be too wide, and levels may lie nearer one edge or both than is given.", "The remaining notes are on the crystal's structure and ground state.", "The gap in r²SCAN is typically 20 to 30% too narrow, by our tests."], "caution": "Some of these results are doubtful; see the notes after them.", "values": {"host_band_gap_eV": 6.39, "stable_charges": null, "transition_levels": [{"charges": "+2/0", "above_valence_band_eV": null, "below_conduction_band_eV": null}, {"charges": "0/-1", "above_valence_band_eV": 1.91, "below_conduction_band_eV": 4.48}]}, "structure": {"cell": {"a": 9.694, "b": 5.596, "c": 5.63, "beta": 125.43}, "sites": [["Sr", "4i", 0.2499, 0, 0.7481], ["Mg", "2a", 0, 0, 0], ["Te", "2d", 0, 0.5, 0.5], ["O", "4i", 0.2594, 0, 0.2133], ["O", "8j", 0.024, 0.2584, 0.2842]], "relaxed_in": "r²SCAN", "starting_structure": "a calculated one from the Materials Project"}, "ground_state": {"method": "r²SCAN", "program": "our DFT code", "energy_above_hull_meV_per_atom": 0, "magnetic_order": "none"}, "notes_on_the_results": {"notes": ["VASP then ran DD-RSH-CAM on five of the defect's structures and on the perfect cell, with the atoms held. Those are the states that were stable in r²SCAN or might become so, and the hybrid hasn't tested any other charge. The valence-band top is the perfect cell's highest level, moved by r²SCAN's step from its k-point to the true top, and the gap of 6.4 eV is DD-RSH-CAM's by our DFT code. These values leave out spin–orbit coupling, which hardly changes the ground state's gap. DD-RSH-CAM's share of exact exchange falls from 100% at short range to 29% at long range, which is the inverse of the crystal's electronic permittivity, and is half way between at 0.3 Å.", "The study in r²SCAN has these doubts. The closed shell at a charge of +1 came out unstable beside a stable open one, from whose structure it wasn't started. So a lower form or spin of it may have been missed, and its energy and levels aren't settled. By this method a hole also traps itself in the perfect crystal, by 0.46 eV, so no more than the rest of its depth binds it to the defect. The hybrid ran only on its structures, so a level beside a charge of +1 isn't settled here either.", "As the Fermi level rises through the gap, the defect's charge seems to go from +2 to 0, then −1. (+2/0) isn't settled, and came out 1.41 eV above the valence-band top and 4.97 eV below the conduction-band bottom. It takes more than one electron at once, but there the charge +1 lies 0.09 eV higher, so near that a negative U isn't shown. (0/−1) lies 1.91 eV above the valence-band top and 4.48 eV below the conduction-band bottom.", "Counting from the valence-band top, the study from r²SCAN's energies, in HSE06's gap of 4.6 eV, has (+2/0) unsettled at 0.12 eV; (0/−1) at 1.07 eV. That puts (0/−1) 3.51 eV below HSE06's conduction-band bottom. That study's energy at a charge of 0 isn't plain r²SCAN's, whose self-interaction tends to spread a carrier. The trapped hole's energy is taken from its orbital, as calculated in the same structure without that carrier. Not all of that study's levels are settled.", "At a charge of −1, it has 5 O at 2.17 to 2.39 Å, where Sr had 12 O at 2.57 to 3.07 Å (of which 7 O are now 3.14 to 3.59 Å away), and lies 0.8 Å off the site. At a charge of 0, with one unpaired electron and 79% of the atoms' spin on one O, it has 6 O at 2.05 to 3.00 Å, where Sr had 12 O at 2.57 to 3.07 Å (of which 6 O are now 3.25 to 3.73 Å away), and lies 0.9 Å off the site. At a charge of +2, with one unpaired electron and 70% of the atoms' spin on one O, it has 7 O at 2.08 to 2.99 Å, where Sr had 12 O at 2.57 to 3.07 Å (of which 5 O are now 3.09 to 3.60 Å away), and lies 0.8 Å off the site, and one O atom has moved 1.6 Å towards the defect's site, and two O have formed a bond of 1.40 Å.", "At a charge of +2, DD-RSH-CAM leaves a force of 2.7 eV/Å, net of any in the perfect cell, on an atom, so that state might gain up to some tenths of an eV by relaxing. With self-interaction taken out, the study in r²SCAN traps a hole 1.07 eV from the valence-band top, at a charge of 0. Methods can differ by half an eV or more on such a carrier, even on one structure."]}, "run_times": {"this_property": ["Our DFT code, r²SCAN DFPT permittivity and Born charges with their ground state (10 atoms, 4×4×4 k-mesh, further k-points of its own for the field's response): 15 s on 4 vCPUs (AMD EPYC).", "Our DFT code, RPA@r²SCAN dielectric matrix at one q-point with its ground state (10 atoms, 4 k-points, 1,117 empty bands, 150 eV screening cutoff): 18 s on 16 vCPUs (Intel Xeon).", "Our DFT code, DD-RSH-CAM single point (10 atoms, 48 k-points): 16 s on 16 vCPUs (AMD EPYC).", "Our DFT code, DD-RSH-CAM's screened stand-in single point with band energies (10 atoms, 48 k-points, bands at 2 k-points): 37 s on 16 vCPUs (AMD EPYC).", "Our DFT code, r²SCAN single point (10 atoms, 4×4×4 k-mesh): 4 s on 4 vCPUs (Intel Xeon 6975P-C).", "Our DFT code, HSE06 single point with band energies (10 atoms, 48 k-points, bands at 2 k-points): 35 s on 16 vCPUs (AMD EPYC).", "Our DFT code, r²SCAN single point with band energies (10 atoms, 162 k-points, bands at 4 k-points): 7 s on 4 vCPUs (AMD EPYC).", "Our DFT code, r²SCAN DFPT Γ-point phonons, permittivity and Born charges with their ground state (10 atoms, 4×4×4 k-mesh, further k-points of its own for the field's response): 88 s on 4 vCPUs (Intel Xeon Platinum 8488C).", "pydefect, finite-size charge corrections, 34 runs: 2 to 4 s each on 4 vCPUs, summing to 88 s.", "Its runs, timed or not, include those on the perfect crystal, and the semilocal search for the defect's structures."]}}